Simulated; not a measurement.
{"formula": "CaFe2(SeO3)4", "space_group": "P1", "property": "magnetic ordering temperature, exchange couplings and magnons", "method": {"name": "r²SCAN+U (U = 2.5 eV on Fe) fit to collinear orders' energies, with a classical Monte Carlo", "program": "The DFT code and UppASD 6.0.2", "known_error": "On oxides and fluorides with a U it was mostly too low, and came within a quarter of the measured ordering temperature for 7 of 9 in our first test but only 1 of 11 in a second, where it gave 0.1 to 2 times the measured one, and it was far too high for a ferromagnetic iodide."}, "notes": ["These values belong to the calculated collinear order, which may well not be the real one, and another order would have others.", "The couplings are from the energies of collinear orders, with the relaxed crystal held. 15 runs were made, in cells of up to 38 atoms. The k-meshes have 18 to 40 points.", "The model leaves out anisotropy, which can hold a collinear order against a small gain.", "The Curie–Weiss temperature is much rougher than an ordering temperature, and can have the wrong sign where couplings compete.", "A coupling's neighbours are the number of such pairs that an atom of its first site has, on average.", "With the same couplings, quantum spins S would have mean-field and Curie–Weiss temperatures (S + 1)/S times as large as these classical ones.", "With a U the couplings and magnons may still be too strong. Classical spins order too low, which can hide that in the temperature.", "An element's sites are numbered as they come in the structure.", "The remaining notes are on the crystal's structure and ground state.", "In our tests on oxides, the gap in r²SCAN with a U missed measured ones by 0.5 eV on average, and was about as often too wide as too narrow.", "r²SCAN+U can choose the wrong magnetic order, or give one to a crystal that really has none."], "caution": "Some of these results are doubtful; see the notes after them.", "structure": {"cell": {"a": 5.213, "b": 6.705, "c": 7.518, "alpha": 93.88, "beta": 92.56, "gamma": 96.55}, "sites": [["Ca", "1a", -0.0124, -0.0005, 0.0009], ["Fe", "1a", 0.1003, 0.9895, 0.4758], ["Fe", "1a", 0.5905, 0.4881, 0.9711], ["Se", "1a", 0.0781, 0.4379, 0.7191], ["Se", "1a", 0.1125, 0.5389, 0.2294], ["Se", "1a", 0.5899, 0.7921, 0.6473], ["Se", "1a", 0.6021, 0.1822, 0.2952], ["O", "1a", 0.0913, 0.6977, 0.4108], ["O", "1a", 0.1013, 0.2808, 0.5359], ["O", "1a", 0.2294, 0.3231, 0.888], ["O", "1a", 0.2975, 0.0606, 0.2493], ["O", "1a", 0.4257, 0.992, 0.621], ["O", "1a", 0.4315, 0.5866, 0.1888], ["O", "1a", 0.5329, 0.7515, 0.8661], ["O", "1a", 0.6799, 0.2347, 0.0812], ["O", "1a", 0.7587, 0.3866, 0.7574], ["O", "1a", 0.7855, 0.9879, 0.3039], ["O", "1a", 0.8975, 0.9163, 0.6898], ["O", "1a", 0.9526, 0.6508, 0.0624]], "relaxed_in": "r²SCAN+U (U = 2.5 eV on Fe)", "starting_structure": "a guess, made by putting other elements into another crystal's structure, and relaxing or resizing it with learned potentials"}, "values": {"neel_temperature_K": null, "mean_field_temperature_K": null, "curie_weiss_temperature_K": -57, "model_keeps_the_order": false, "magnon_bandwidth_meV": null, "mean_spins_with_what_they_induce_μB": {"Fe1": 5.0, "Fe2": 5.0}, "chief_couplings": [{"pair": "Fe1–Fe2", "distance_Å": 5.2, "neighbours": 1, "spins": "parallel", "J_meV": -2.5}, {"pair": "Fe1–Fe2", "distance_Å": 5.3, "neighbours": 1, "spins": "parallel", "J_meV": -2.4}, {"pair": "Fe1–Fe2", "distance_Å": 5.72, "neighbours": 1, "spins": "parallel", "J_meV": 5.4}, {"pair": "Fe1–Fe2", "distance_Å": 5.72, "neighbours": 1, "spins": "parallel", "J_meV": -3.0}, {"pair": "Fe1–Fe2", "distance_Å": 5.77, "neighbours": 1, "spins": "opposed", "J_meV": -9.2}, {"pair": "Fe1–Fe1", "distance_Å": 5.21, "neighbours": 2, "spins": "opposed", "J_meV": -1.9}, {"pair": "Fe2–Fe2", "distance_Å": 5.21, "neighbours": 2, "spins": "opposed", "J_meV": -1.3}]}, "ground_state": {"method": "r²SCAN+U", "program": "dft", "energy_above_hull_meV_per_atom": 4, "magnetic_order": "antiferromagnetic"}, "notes_on_the_results": {"notes": ["They are fitted to E = −Σ J e·e over pairs of unit vectors, so a positive J favours parallel spins. There are 7 couplings, out to 5.8 Å, which take in those of longer bonds. The fit has no separate term for one bond within that reach, at 5.77 Å, so its coupling is either missing or taken in by others. The fit misses the energies by 0.03 meV per spin, where those energies span 12 meV per spin.", "All of one atom's couplings add up to: Fe1 +10.4, Fe2 +9.24 meV. In such a sum each counts as positive where it favours this order. In the model, parallel spins lie 12 meV per spin above this order, with the structure held.", "Cooled in UppASD, the model ends in another collinear order, 5.4 meV per spin below this order. That gain is 52.5% of the cooled state's energy. In that state the Fe1–Fe2 pairs at 5.30 Å that are parallel in this order have a mean cosine of −1.00, and the Fe1–Fe2 pairs at 5.72 Å that are parallel in this order have a mean cosine of 0.00.", "In a classical Monte Carlo (UppASD) the cooled state orders at 46 K, against 80 K in mean field. Since that state isn't the collinear order that was calculated, neither of its temperatures is given as a value."]}, "run_times": {"this_property": ["r²SCAN+U single point, 15 runs (spin-polarised): from 15 s (19 atoms, 40 k-points) to 36 s (38 atoms, 24 k-points) on 16 vCPUs, summing to 6.5 min.", "UppASD, classical Heisenberg Monte Carlo temperature scan with the model's ground state (4 spins and 14 couplings per cell, supercells of some thousands of spins): 36 s on 16 vCPUs (AMD EPYC).", "Together these used 1.9 vCPU-hours."]}}